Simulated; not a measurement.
{"formula": "NaGa(SO4)2", "space_group": "C2/m", "property": "refractive index and optical absorption", "method": {"name": "r²SCAN by independent particles, moved to HSE06's gap, without excitons, local fields, phonons or spin–orbit coupling", "program": "dft", "known_error": "In our tests on 54 crystals with direct gaps over 1.2 eV, it missed the refractive index measured below the gap by 3% on average, while Abbe numbers were about a quarter too high, and absorption near the edge was often only half the measured."}, "notes": ["The onsets share the error of HSE06's gap. In our tests on 19 crystals other than halides to which it gave over 6 eV, HSE06 missed the measured gap, mostly an edge of absorption, by 0.65 eV on average, and was usually too narrow.", "Coordinates of k are in the reciprocal axes of the conventional cell.", "The remaining notes are on the crystal's structure and ground state.", "The gap in r²SCAN is typically 20 to 30% too narrow, by our tests."], "structure": {"cell": {"a": 7.898, "b": 5.123, "c": 7.075, "beta": 92.18}, "sites": [["Na", "2a", 0, 0, 0], ["Ga", "2c", 0, 0, 0.5], ["S", "4i", 0.362, 0, 0.7181], ["O", "4i", 0.2407, 0, 0.5536], ["O", "4i", 0.286, 0, 0.8995], ["O", "8j", 0.0273, 0.2636, 0.2985]], "relaxed_in": "r²SCAN", "starting_structure": "a calculated one from the Materials Project"}, "values": {"refractive_index_at_long_wavelengths": 1.61, "electronic_permittivity": 2.58, "refractive_index_at_589_nm": 1.62, "refractive_index_at_589_nm_by_polarisation": {"at 19° from a": 1.61, "along b": 1.61, "at 17° from c": 1.63}, "birefringence_at_long_wavelengths": 0.024, "birefringence_at_589_nm": 0.026, "abbe_number": 78, "onset_of_direct_absorption_at_1_per_μm_eV": 7.51, "onset_above_band_gap_eV": 0.94, "onset_of_direct_absorption_at_10_per_μm_eV": 7.83, "direct_absorption_at_589_nm_per_μm": 0, "efficiency_of_an_ideal_solar_cell_0.5_μm_thick_by_direct_absorption_percent": 0.0}, "ground_state": {"method": "r²SCAN", "program": "dft", "energy_above_hull_meV_per_atom": 0, "magnetic_order": "none"}, "notes_on_the_results": {"notes": ["Every transition is moved up by 1.28 eV, which makes the least direct gap 6.82 eV, as in HSE06. The band gap in HSE06 is 6.57 eV, and without phonons nothing is absorbed between the two.", "The transition across r²SCAN's least direct gap, at a point near k = (0.04, 0, −0.09), is forbidden or nearly so: its Kane energy 2|p|²/m is under 0.01 eV. The first transition at that point whose mean Kane energy is 1 eV or more lies 1.81 eV higher.", "Direct absorption that is under 1 per μm, but can still matter in a thick piece, begins at the least direct gap of 6.82 eV.", "Some polarisation reaches 1 per μm at 7.33 eV, and at 7.73 eV all of them do, a spread of 0.40 eV. The first polarisation lies along b and the last at 38° from c, 90° apart.", "Up to 14 eV, the mean ε₂, smoothed by 0.1 eV, has peaks of 0.88 at 8.0 eV, 1.1 at 9.3 eV and 4.7 at 12.0 eV."]}, "run_times": {"this_property": ["HSE06 single point with band energies (12 atoms, 48 k-points, bands at 6 k-points): 13 s on 16 vCPUs (AMD EPYC).", "r²SCAN single point with independent-particle optics (12 atoms, 120 k-points, 60-point k-mesh for the optics, 77 bands, k·p interpolation between the k-points): 25 s on 4 vCPUs (AMD EPYC).", "r²SCAN single point with independent-particle optics (12 atoms, 120 k-points, 1 k-point for the optics, 24 empty bands): 11 s on 4 vCPUs (AMD EPYC).", "Together these used 5.9 vCPU-minutes."]}}